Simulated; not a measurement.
{"formula": "Ba5Zr2N6", "space_group": "P-1", "property": "electric field gradients and quadrupole couplings", "method": {"name": "r²SCAN", "program": "dft", "known_error": "In our tests on 74 crystals, 83 quadrupole couplings of various elements lay typically 10% from the measured ones, and within 25% four times in five, though small ones can be far off."}, "notes": ["The gradients are for atoms at rest. Vzz is the tensor's principal value of largest size. A coupling is the size of eQVzz/h, for the isotope's tabulated quadrupole moment Q (Stone, IAEA, INDC(NDS)-0833, 2021). A site's number counts its element's sites in the structure's order.", "The remaining notes are on the crystal's structure and ground state.", "The gap in r²SCAN is typically 20 to 30% too narrow, by our tests."], "caution": "Some of these results are doubtful; see the notes after them.", "structure": {"cell": {"a": 6.677, "b": 9.926, "c": 9.94, "alpha": 105.79, "beta": 102.45, "gamma": 108.5}, "sites": [["Ba", "2i", 0.0261, 0.2087, 0.037], ["Ba", "2i", 0.1273, 0.3493, 0.44], ["Ba", "2i", 0.1795, 0.9319, 0.396], ["Ba", "2i", 0.189, 0.4921, 0.865], ["Ba", "2i", 0.4374, 0.0918, 0.8717], ["Zr", "2i", 0.4233, 0.6483, 0.3075], ["Zr", "2i", 0.4614, 0.7398, 0.7032], ["N", "2i", 0.2279, 0.6679, 0.1338], ["N", "2i", 0.2547, 0.0602, 0.1939], ["N", "2i", 0.2385, 0.758, 0.8128], ["N", "2i", 0.2625, 0.1837, 0.6458], ["N", "2i", 0.2736, 0.677, 0.477], ["N", "2i", 0.4464, 0.433, 0.2593]], "relaxed_in": "r²SCAN", "starting_structure": "a guess, made by putting other elements into another crystal's structure, and relaxing or resizing it with learned potentials"}, "values": {"sites": {"Ba1": {"Vzz_1e21_V_per_m2": 19.3, "asymmetry": 0.85, "isotope": "137Ba", "quadrupole_coupling_size_MHz": 110, "highest_NQR_line_MHz": 61.5}, "Ba2": {"Vzz_1e21_V_per_m2": 10.5, "asymmetry": 0.65, "isotope": "137Ba", "quadrupole_coupling_size_MHz": 60.0, "highest_NQR_line_MHz": 32.0}, "Ba3": {"Vzz_1e21_V_per_m2": 11.4, "asymmetry": 0.15, "isotope": "137Ba", "quadrupole_coupling_size_MHz": 65.1, "highest_NQR_line_MHz": 32.7}, "Ba4": {"Vzz_1e21_V_per_m2": -20.2, "asymmetry": 0.98, "isotope": "137Ba", "quadrupole_coupling_size_MHz": 115, "highest_NQR_line_MHz": 66.4}, "Ba5": {"Vzz_1e21_V_per_m2": 16.4, "asymmetry": 0.72, "isotope": "137Ba", "quadrupole_coupling_size_MHz": 93.6, "highest_NQR_line_MHz": 50.6}, "Zr1": {"Vzz_1e21_V_per_m2": 5.06, "asymmetry": 0.49, "isotope": "91Zr", "quadrupole_coupling_size_MHz": 21.5, "highest_NQR_line_MHz": 6.19}, "Zr2": {"Vzz_1e21_V_per_m2": -6.92, "asymmetry": 0.42, "isotope": "91Zr", "quadrupole_coupling_size_MHz": 29.5, "highest_NQR_line_MHz": 8.56}, "N1": {"Vzz_1e21_V_per_m2": 2.59, "asymmetry": 0.88, "Vzz_axis": "at 79° to its shortest bond (to Zr)", "isotope": "14N", "quadrupole_coupling_size_MHz": 1.28, "highest_NQR_line_MHz": 1.24}, "N2": {"Vzz_1e21_V_per_m2": -3.69, "asymmetry": 0.6, "Vzz_axis": "towards a neighbouring Zr", "isotope": "14N", "quadrupole_coupling_size_MHz": 1.83, "highest_NQR_line_MHz": 1.64}, "N3": {"Vzz_1e21_V_per_m2": -2.58, "asymmetry": 0.24, "Vzz_axis": "towards a neighbouring Zr", "isotope": "14N", "quadrupole_coupling_size_MHz": 1.27, "highest_NQR_line_MHz": 1.03}, "N4": {"Vzz_1e21_V_per_m2": -3.28, "asymmetry": 0.54, "Vzz_axis": "towards a neighbouring Zr", "isotope": "14N", "quadrupole_coupling_size_MHz": 1.62, "highest_NQR_line_MHz": 1.43}, "N5": {"Vzz_1e21_V_per_m2": -3.03, "asymmetry": 0.55, "Vzz_axis": "at 33° to its shortest bond (to Zr)", "isotope": "14N", "quadrupole_coupling_size_MHz": 1.5, "highest_NQR_line_MHz": 1.33}, "N6": {"Vzz_1e21_V_per_m2": -3.16, "asymmetry": 0.43, "Vzz_axis": "towards a neighbouring Zr", "isotope": "14N", "quadrupole_coupling_size_MHz": 1.56, "highest_NQR_line_MHz": 1.34}}}, "ground_state": {"method": "r²SCAN", "program": "dft", "energy_above_hull_meV_per_atom": 8, "magnetic_order": "none"}, "notes_on_the_results": {"notes": ["By Löwdin's projections, N2's p orbital along the axis of Vzz holds 1.44 electrons, and the two across it 1.36 each on average; N4's p orbital along the axis of Vzz holds 1.43 electrons, and the two across it 1.37 each on average; N6's p orbital along the axis of Vzz holds 1.43 electrons, and the two across it 1.40 each on average. These counts move charge from anions to cations, so they compare only between sites with like neighbours, and to about 0.03 electron. In our tests an imbalance of under 0.2 electron followed the gradient poorly.", "Where the asymmetry is near 1, Vzz's sign and axis say little.", "The remaining notes are on the crystal's structure and ground state.", "Learned potentials relaxed some other structures of this formula and put them higher, and DFT didn't calculate them, so one may still be lower."]}, "run_times": {"this_property": ["r²SCAN single point with electric field gradients (26 atoms, 80 k-points): 21 s on 16 vCPUs (AMD EPYC).", "r²SCAN single point (26 atoms, 80 k-points): 27 s on 16 vCPUs (AMD EPYC).", "Together these used 13 vCPU-minutes."]}}